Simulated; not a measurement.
{"property": "adsorption energy", "adsorbate": "InCl3", "adsorbate_name": "indium trichloride", "adsorbate_formula": "Cl3In", "surface": "bare monoclinic ZrO₂(-111)", "series": ["Adsorption of the compounds MCl3 on bare monoclinic ZrO₂(-111), changing the central atom M", "Adsorption of InCl3 on bare oxides, changing the oxide"], "definition": "The energy of the slab with one adsorbate, less those of the relaxed clean slab and the free adsorbate, so that a negative one means binding. It has no zero-point, thermal or spin–orbit term.", "method": "Plane-wave PAW DFT, with a dipole correction and Gaussian smearing of 0.01 eV, extrapolated to none. r²SCAN+rVV10 relaxed the slabs at a cutoff of 570 eV with the Γ point. rev-vdW-DF2, RPBE-D3, HSE06-D3 and ωB97M-V are self-consistent single points on those structures, at 510 eV (570 for ωB97M-V). D3 is the dftd3 library's, with zero damping for RPBE and Becke–Johnson damping for HSE06. The free adsorbate is in a box, at Γ. The DFT code's cutoffs are the middle of a smooth edge, and its single points have its search for lower electronic states. The slab's runs have no spin, and that with the adsorbate was tested for a magnetic state.", "slab": "The slab was cut from the bulk crystal, with 3 trilayers, of which the lowest is held. Its back is bare and relaxed. Its cell has 72 O and 36 Zr, and one adsorbate on one side, which is 0.75 per nm².", "search": "The learned potential PET-MAD with D3 and another learned potential proposed poses from 208 starts and 48 further moves. DFT took a few steps in 10 trials, and went on to relax 4. The search was for the whole molecule, and didn't look for its reactions, whose products may lie much lower. Starts were put in contact, so a barrier may lie between the gas and a structure here.", "known_errors": "Against 25 measured energies of small molecules on bare MgO, TiO₂ and ZnO, r²SCAN+rVV10 passed our check. It missed them by 0.12 eV on average (20% of their mean), always binding too strongly, and changes between like cases by 0.08 eV (23%). The other methods' errors in the energies were 9% in rev-vdW-DF2, 17% in RPBE-D3, 24% in HSE06-D3 and 19% in ωB97M-V. None of those adsorbates had Cl or In, so this case counts as unchecked. In 76 adsorptions of molecules on silicon and, less often, its oxide and nitride, mostly weak ones, the mean differences from our values corrected to CCSD(T) were 8% (0.05 eV) for r²SCAN+rVV10, 10% for rev-vdW-DF2, 12% for ωB97M-V, 15% for RPBE-D3 and 17% for HSE06-D3. In 70 random cases, two searches that were at least as thorough as this one differed by over 0.05 eV in five (by up to 1.2 eV, or about 50%), and in a sixth only one of them found a minimum with the molecule whole. So a lower structure is missed in a few per cent or more. In 25 cases, 1.3 to 2 times the area moved the energy by 0.02 eV on average (1%), and 0.19 at most. In 27 cases on nine crystalline faces, a slab half as thick again moved it by 0.01 eV on average (1%) and 0.08 at most, but on rutile TiO₂(110) the thickness moved it by up to 0.3 eV (12%).", "notes": ["The energies count from a single molecule, but its vapour can be largely dimers or larger clusters, from which it would bind less strongly."], "adsorption_energy_eV": {"r²SCAN+rVV10": -2.98, "rev-vdW-DF2": -2.49, "RPBE-D3": -2.24, "HSE06-D3": -3.12, "ωB97M-V": -3.08}, "agreement": "The 5 functionals agree on the sign. They span 0.88 eV, or 30% of r²SCAN+rVV10's value.", "log10_of_the_desorption_rate_per_s": {"about": "Only an estimate, which takes the binding energy for the barrier. Its prefactor of 1e16 per second is assumed, and could be off by two or three powers of ten. Each 0.1 eV of error in the energy is about another, and r²SCAN+rVV10 mostly binds too strongly, so the true rate is probably higher, and may lie outside the range. A reaction may come first.", "150 °C": {"r²SCAN+rVV10": -19, "range_over_the_functionals": [-21, -11]}, "300 °C": {"r²SCAN+rVV10": -10, "range_over_the_functionals": [-11, -4]}}, "in_r²SCAN+rVV10": {"geometry": {"about": "A bond here is a distance within 0.4 Å of the sum of two covalent radii, or 0.3 Å with H.", "binding": "Its In is bonded to 1 O of the surface; 2 of its Cl are each bonded to 1 Zr of the surface.", "bonds_to_the_surface": {"adsorbate In (which had bonds to 3 Cl) to surface O (which had bonds to 2 Zr)": {"ang": [2.04], "bond_index_ICOBI": [0.6]}, "adsorbate Cl (which had bonds to 1 In) to surface Zr (which had bonds to 6 O)": {"ang": [2.75, 2.85], "bond_index_ICOBI": [0.32, 0.28]}}, "height_of_its_lowest_Cl_over_the_outermost_O_ang": 1.19, "its_most_changed_bonds_free_and_adsorbed_ang": {"In–Cl": [[2.298, 2.465], [2.298, 2.408], [2.298, 2.316]]}, "angles_free_and_adsorbed_deg": {"at its bonded In": [[120.0, 120.0, 120.0], [94.4, 112.7, 114.2]]}, "largest_move_in_the_slab_but_for_H_ang": {"O": 0.23}, "shortest_distance_to_its_periodic_images_ang": 8.45}, "parts_of_the_energy_eV": {"straining_the_slab": 1.06, "straining_the_adsorbate": 0.98, "joining_the_two_in_those_shapes": -5.02}, "rVV10's_term_within_the_whole_eV": -0.49, "bader_charges_e": {"net_on_the_adsorbate's_atoms": -0.11, "at_its_closest_bonds_before_and_after": {"adsorbate In (which had bonds to 3 Cl)": [1.62, 1.74], "surface O (which had bonds to 2 Zr)": [-1.21, -1.3], "adsorbate Cl (which had bonds to 1 In)": [-0.54, -0.62], "surface Zr (which had bonds to 6 O)": [2.65, 2.66]}}, "dipole_of_the_free_adsorbate_debye": 0.0, "shift_of_the_vacuum_level_on_adsorption_eV": 0.66, "vibrations": {"about": "Harmonic and unscaled. The slab is fixed but for atoms bonded to the adsorbate (unless 6.5 or more times as heavy as their partner), so some modes are partly the slab's. The zero-point change is with all of it fixed. The adsorbed list has only modes with over 12% of their kinetic energy on the adsorbate, so it may lack the In–O stretching against the surface, in which mostly the slab's lighter atom moves. Modes against the surface are rough, and those under 100 cm⁻¹ aren't listed.", "free_per_cm": [392, 392, 344], "adsorbed_per_cm": [370, 310, 294, 281, 280, 177, 158, 132, 116], "change_of_zero_point_energy_on_adsorption_eV": 0.03}, "other_relaxed_structures": [{"binding": "Its In is bonded to 1 O of the surface; 2 of its Cl are each bonded to 1 Zr of the surface.", "closest_bonds": ["adsorbate In (which had bonds to 3 Cl) to surface O (which had bonds to 2 Zr), 2.04 Å", "adsorbate Cl (which had bonds to 1 In) to surface Zr (which had bonds to 6 O), 2.77 Å"], "energy_from_the_same_zero_eV": -2.89}, {"binding": "2 of its Cl are each bonded to 1 Zr of the surface; its In is bonded to 2 O of the surface.", "closest_bonds": ["adsorbate Cl (which had bonds to 1 In) to surface Zr (which had bonds to 6 O), 2.70 Å", "adsorbate Cl (which had bonds to 1 In) to surface Zr (which had bonds to 6 O), 2.71 Å"], "energy_from_the_same_zero_eV": -2.77}, {"binding": "It is split into Cl2In (bonded to the surface's O and Zr) and Cl (bonded to the surface's Zr). Within the adsorbate 1 In–Cl bond opened.", "energy_from_the_same_zero_eV": -2.71}], "structure": {"about": "In Å, from the slab's nearest atom, with z along the outward normal.", "cell_ang": [[11.97, 0.0, 0.0], [-4.981, 11.115, 0.0], [0.0, 0.0, 30.0]], "adsorbate": ["In -0.02 -1.32 1.56", "Cl -1.91 -2.82 1.58", "Cl 1.63 -3.10 1.15", "Cl 0.33 -0.21 3.56"], "nearest_atoms_of_the_slab": ["O 0.00 0.00 0.00", "Zr -2.16 -2.99 -1.15", "Zr 1.04 -4.20 -1.42", "O 3.03 -4.70 -0.76", "O -0.16 -2.35 -1.32", "O -2.75 -0.80 -0.61", "O -3.37 -4.58 -0.55", "O 2.96 -0.77 -0.55", "Zr 4.14 -2.73 -0.92", "O -0.90 -4.73 -1.02", "O 2.24 -2.61 -2.19", "Zr 1.17 -0.77 -1.62", "Zr -1.59 1.01 -1.02"]}}, "orbital_levels_from_the_vacuum_eV": {"about": "A thin slab's edges differ from a thick crystal's, and may be those of either face. An empty level within 1.2 eV of the vacuum is left out.", "r²SCAN+rVV10": {"clean_slab_over_the_whole_zone": {"highest_filled": -6.85, "lowest_empty": -2.74}, "free_adsorbate": {"highest_filled": -8.33, "lowest_empty": -3.54}, "with_the_adsorbate_on_the_mesh": {"highest_filled": -7.54, "lowest_empty": -3.37, "shares_of_those_on_the_adsorbate": [0.0, 0.0]}}, "HSE06": {"clean_slab_over_the_whole_zone": {"highest_filled": -7.54, "lowest_empty": -2.34}, "free_adsorbate": {"highest_filled": -9.03, "lowest_empty": -3.3}, "with_the_adsorbate_on_the_mesh": {"highest_filled": -8.24, "lowest_empty": -2.98, "shares_of_those_on_the_adsorbate": [0.0, 0.0]}}}, "runs_below": "They are those on the slab with its adsorbate, and any that ran out of memory. The references' had like inputs, and are left out with their warnings. The first steps were stopped after six on purpose, which the DFT code can call a failure.", "run_times": ["relaxations with a learned potential, and not DFT (112 atoms): 21 s on one shared H100.", "search for poses with the learned potential PET-MAD-S 1.6.0 and D3 (112 atoms): 885 s on 16 vCPUs (Intel Xeon).", "r²SCAN+rVV10 first steps from several poses in the DFT code, 3 runs (112 atoms): 328 to 547 s each on 8 vCPUs (AMD EPYC, Intel Xeon).", "r²SCAN+rVV10 relaxation, 2 runs (112 atoms): 116 to 206 s each on 8 vCPUs (Intel Xeon).", "r²SCAN+rVV10 forces at displaced structures, for vibrations, in the DFT code (112 atoms): 1,224 s on 8 vCPUs (AMD EPYC).", "r²SCAN+rVV10 single point, 4 runs (112 atoms): 232 to 630 s each on 8 vCPUs (AMD EPYC, Intel Xeon).", "rev-vdW-DF2 and RPBE single points (112 atoms): 79 s on 8 vCPUs (Intel Xeon).", "HSE06 single point (112 atoms): 799 s on 8 vCPUs (Intel Xeon).", "run in the DFT code that needed more memory: 2,161 s on 8 vCPUs (Intel Xeon).", "ωB97M-V single point (112 atoms): 1,239 s on 16 vCPUs (AMD EPYC)."]}